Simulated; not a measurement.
{"material": "amorphous Si₀.₉Sc₀.₁O₁.₉₅ on 4H-SiC", "family": "amorphous insulators on GaN and silicon carbide", "design": {"channel": "4H-SiC", "host": "Si", "guest": "Sc", "share": 0.1, "nitrogen": 0}, "what": "one periodic stack of amorphous Si₀.₉Sc₀.₁O₁.₉₅ and 4H-SiC(0001), with two interfaces", "formula": "Sc4C120H24O84Si153", "method": "Quenched from the melt with the learned potential PET-MAD, and partly relaxed in r²SCAN with the channel's inner planes held. The barriers use this stack's line-up, HSE06 edges for the channel, and dielectric-dependent PBE0 edges for the vibrating glass. The channel is two mirrored halves, whose backs are capped with hydrogen and face each other across a gap.", "check_against_measurements": {"summary": "Barriers for holes were compared with 18 photoemission values from three groups, mostly of simple oxides on GaN. A change of insulator within one group's values was 0.63 eV off, against 1.03 eV for predicting no change, but among the metal oxides alone it was hardly better than predicting no change. Barriers for electrons failed the same check (1.6 eV off, no better than no change), and oxynitrides, the interface's own dipole and the other properties are unchecked.", "properties": {"barrier for holes": {"bar": "missed, with an error in a change of 0.63 eV, where 0.5 was allowed and predicting no change gives 1.03", "least_change_taken_as_resolved": "0.65 eV"}}, "failed": {"barrier for electrons": "an error in a change of 1.63 eV, against a bar of 0.50 and 1.60 for predicting no change"}}, "known_limit": "Against 12 measured cases on GaN and SiC, ten of this method's conduction edges were within about 0.8 eV, as often high as low. MgO's was about 3 eV too low, and that of an oxide of Al and Ti 1.5 eV too high. So a change in the barrier for electrons between insulators was no better than predicting none.", "caveats": ["By our own rule, a cell is partly crystallised if its cations' strongest Bragg peak is over half a perfect crystal's. Glassy ones have 0.15 to 0.4 of it, and some lie between.", "The hybrid's gaps of these glasses can miss those of real films by about 2 eV either way. Silica's is 9.9 eV against a measured 8.9 (Afanas'ev and Stesmans, 2000), and MgO's barriers on GaN are 2.3 eV for holes and 0.1 for electrons, against a measured 1.2 and 2.8 (Supardan and colleagues, 2019)."], "against_photoemission": "This very pair wasn't compared. In the check's SiO₂ on 4H-SiC, the insulator's conduction edge over the channel's valence edge is 0.13 eV above one group's measured value, and the barrier for holes is 0.88 eV above one group's measured value. This design may miss by another amount.", "quench_ps": 13.8, "partly_crystallised": false, "strongest_bragg_peak_of_the_cations": 0.237, "barriers_ev": {"electrons": 2.446, "holes": 3.545}, "r2scan_gap_at_one_k_point_ev": 2.389, "largest_force_left_ev_angstrom": 0.057, "structure_from_learned_potential": {"lattice_angstrom": [[9.228, 5.328, 0.0], [-9.228, 5.328, 0.0], [0.0, 0.0, 45.465]], "sites_fractional": [["Si", 0.9953, 0.5035, 0.6043], ["Si", 0.1678, 0.8373, 0.6006], ["Si", 0.9936, 0.9968, 0.6056], ["Si", 0.1631, 0.3359, 0.5959], ["Si", 0.321, 0.6632, 0.6018], ["Si", 0.3335, 0.1676, 0.6011], ["Si", 0.4905, 0.4894, 0.6043], ["Si", 0.6572, 0.8384, 0.6095], ["Si", 0.4979, 0.0056, 0.6006], ["Si", 0.6599, 0.3398, 0.6034], ["Si", 0.8372, 0.6722, 0.604], ["Si", 0.8268, 0.1739, 0.6064], ["C", 0.1599, 0.6676, 0.5878], ["C", 0.3312, 0.0026, 0.5863], ["C", 0.1618, 0.1659, 0.5907], ["C", 0.332, 0.5013, 0.5882], ["C", 0.4947, 0.8326, 0.5907], ["C", 0.4954, 0.3326, 0.5872], ["C", 0.6615, 0.6683, 0.5938], ["C", 0.8274, 0.0016, 0.5929], ["C", 0.6647, 0.1727, 0.5889], ["C", 0.8298, 0.503, 0.5893], ["C", 0.9998, 0.8383, 0.5885], ["C", 0.9968, 0.3358, 0.5895], ["Si", 0.165, 0.6668, 0.547], ["Si", 0.3335, 0.0006, 0.5462], ["Si", 0.1653, 0.1654, 0.5472], ["Si", 0.3338, 0.5005, 0.5466], ["Si", 0.5, 0.8331, 0.5482], ["Si", 0.5001, 0.3331, 0.5468], ["Si", 0.6658, 0.6675, 0.5494], ["Si", 0.831, 0.9992, 0.5494], ["Si", 0.6667, 0.1683, 0.5477], ["Si", 0.8327, 0.5008, 0.548], ["Si", 0.9996, 0.834, 0.5474], ["Si", 0.9986, 0.3336, 0.5472], ["C", 0.1667, 0.5, 0.5336], ["C", 0.3333, 0.8333, 0.5336], ["C", 0.1667, 1.0, 0.5336], ["C", 0.3333, 0.3333, 0.5336], ["C", 0.5, 0.6667, 0.5336], ["C", 0.5, 0.1667, 0.5336], ["C", 0.6667, 0.5, 0.5336], ["C", 0.8333, 0.8333, 0.5336], ["C", 0.6667, 1.0, 0.5336], ["C", 0.8333, 0.3333, 0.5336], ["C", 0.0, 0.6667, 0.5336], ["C", 0.0, 0.1667, 0.5336], ["Si", 0.1667, 0.5, 0.492], ["Si", 0.3333, 0.8333, 0.492], ["Si", 0.1667, 1.0, 0.492], ["Si", 0.3333, 0.3333, 0.492], ["Si", 0.5, 0.6667, 0.492], ["Si", 0.5, 0.1667, 0.492], ["Si", 0.6667, 0.5, 0.492], ["Si", 0.8333, 0.8333, 0.492], ["Si", 0.6667, 1.0, 0.492], ["Si", 0.8333, 0.3333, 0.492], ["Si", 0.0, 0.6667, 0.492], ["Si", 0.0, 0.1667, 0.492], ["C", 0.1667, 0.6667, 0.4781], ["C", 0.3333, 0.0, 0.4781], ["C", 0.1667, 0.1667, 0.4781], ["C", 0.3333, 0.5, 0.4781], ["C", 0.5, 0.8333, 0.4781], ["C", 0.5, 0.3333, 0.4781], ["C", 0.6667, 0.6667, 0.4781], ["C", 0.8333, 0.0, 0.4781], ["C", 0.6667, 0.1667, 0.4781], ["C", 0.8333, 0.5, 0.4781], ["C", 0.0, 0.8333, 0.4781], ["C", 0.0, 0.3333, 0.4781], ["Si", 0.1667, 0.6667, 0.4366], ["Si", 0.3333, 0.0, 0.4366], ["Si", 0.1667, 0.1667, 0.4366], ["Si", 0.3333, 0.5, 0.4366], ["Si", 0.5, 0.8333, 0.4366], ["Si", 0.5, 0.3333, 0.4366], ["Si", 0.6667, 0.6667, 0.4366], ["Si", 0.8333, 0.0, 0.4366], ["Si", 0.6667, 0.1667, 0.4366], ["Si", 0.8333, 0.5, 0.4366], ["Si", 0.0, 0.8333, 0.4366], ["Si", 0.0, 0.3333, 0.4366], ["C", 1.0, 0.5, 0.4229], ["C", 0.1667, 0.8333, 0.4229], ["C", 0.0, 0.0, 0.4229], ["C", 0.1667, 0.3333, 0.4229], ["C", 0.3333, 0.6667, 0.4229], ["C", 0.3333, 0.1667, 0.4229], ["C", 0.5, 0.5, 0.4229], ["C", 0.6667, 0.8333, 0.4229], ["C", 0.5, 1.0, 0.4229], ["C", 0.6667, 0.3333, 0.4229], ["C", 0.8333, 0.6667, 0.4229], ["C", 0.8333, 0.1667, 0.4229], ["Si", 1.0, 0.5, 0.3812], ["Si", 0.1667, 0.8333, 0.3812], ["Si", 0.0, 0.0, 0.3812], ["Si", 0.1667, 0.3333, 0.3812], ["Si", 0.3333, 0.6667, 0.3812], ["Si", 0.3333, 0.1667, 0.3812], ["Si", 0.5, 0.5, 0.3812], ["Si", 0.6667, 0.8333, 0.3812], ["Si", 0.5, 1.0, 0.3812], ["Si", 0.6667, 0.3333, 0.3812], ["Si", 0.8333, 0.6667, 0.3812], ["Si", 0.8333, 0.1667, 0.3812], ["C", 0.1667, 0.6667, 0.3674], ["C", 0.3333, 0.0, 0.3674], ["C", 0.1667, 0.1667, 0.3674], ["C", 0.3333, 0.5, 0.3674], ["C", 0.5, 0.8333, 0.3674], ["C", 0.5, 0.3333, 0.3674], ["C", 0.6667, 0.6667, 0.3674], ["C", 0.8333, 0.0, 0.3674], ["C", 0.6667, 0.1667, 0.3674], ["C", 0.8333, 0.5, 0.3674], ["C", 0.0, 0.8333, 0.3674], ["C", 0.0, 0.3333, 0.3674], ["H", 0.1667, 0.6667, 0.3438], ["H", 0.3333, 0.0, 0.3438], ["H", 0.1667, 0.1667, 0.3438], ["H", 0.3333, 0.5, 0.3438], ["H", 0.5, 0.8333, 0.3438], ["H", 0.5, 0.3333, 0.3438], ["H", 0.6667, 0.6667, 0.3438], ["H", 0.8333, 0.0, 0.3438], ["H", 0.6667, 0.1667, 0.3438], ["H", 0.8333, 0.5, 0.3438], ["H", 0.0, 0.8333, 0.3438], ["H", 0.0, 0.3333, 0.3438], ["Si", 0.0053, 0.5052, 0.9998], ["Si", 0.1703, 0.8387, 0.0012], ["Si", 0.0032, 0.0031, 0.0019], ["Si", 0.1714, 0.3416, 0.9996], ["Si", 0.337, 0.6712, 0.0016], ["Si", 0.3378, 0.1729, 0.9989], ["Si", 0.505, 0.5074, 0.9996], ["Si", 0.6719, 0.8378, 0.0011], ["Si", 0.5093, 0.0047, 0.9995], ["Si", 0.674, 0.3393, 0.9977], ["Si", 0.8428, 0.6743, 0.0015], ["Si", 0.8369, 0.1696, 0.0011], ["C", 0.1696, 0.6711, 0.0144], ["C", 0.3405, 0.0057, 0.0124], ["C", 0.1709, 0.1733, 0.0129], ["C", 0.3378, 0.5041, 0.0144], ["C", 0.5038, 0.8366, 0.0142], ["C", 0.5054, 0.3387, 0.0123], ["C", 0.6724, 0.671, 0.0136], ["C", 0.8372, 0.0036, 0.015], ["C", 0.6708, 0.1723, 0.0138], ["C", 0.8385, 0.5041, 0.0131], ["C", 0.0059, 0.8392, 0.0162], ["C", 0.0034, 0.3375, 0.0136], ["Si", 0.1666, 0.6672, 0.0557], ["Si", 0.335, 0.0013, 0.0549], ["Si", 0.1676, 0.1682, 0.0551], ["Si", 0.334, 0.5003, 0.0556], ["Si", 0.5005, 0.834, 0.0556], ["Si", 0.501, 0.3341, 0.0546], ["Si", 0.6675, 0.6673, 0.0554], ["Si", 0.8338, 0.0004, 0.056], ["Si", 0.6671, 0.1679, 0.0552], ["Si", 0.8342, 0.5002, 0.0551], ["Si", 0.0008, 0.834, 0.0565], ["Si", 0.0004, 0.334, 0.0553], ["C", 0.1667, 0.5, 0.0691], ["C", 0.3333, 0.8333, 0.0691], ["C", 0.1667, 1.0, 0.0691], ["C", 0.3333, 0.3333, 0.0691], ["C", 0.5, 0.6667, 0.0691], ["C", 0.5, 0.1667, 0.0691], ["C", 0.6667, 0.5, 0.0691], ["C", 0.8333, 0.8333, 0.0691], ["C", 0.6667, 1.0, 0.0691], ["C", 0.8333, 0.3333, 0.0691], ["C", 0.0, 0.6667, 0.0691], ["C", 0.0, 0.1667, 0.0691], ["Si", 0.1667, 0.5, 0.1108], ["Si", 0.3333, 0.8333, 0.1108], ["Si", 0.1667, 1.0, 0.1108], ["Si", 0.3333, 0.3333, 0.1108], ["Si", 0.5, 0.6667, 0.1108], ["Si", 0.5, 0.1667, 0.1108], ["Si", 0.6667, 0.5, 0.1108], ["Si", 0.8333, 0.8333, 0.1108], ["Si", 0.6667, 1.0, 0.1108], ["Si", 0.8333, 0.3333, 0.1108], ["Si", 0.0, 0.6667, 0.1108], ["Si", 0.0, 0.1667, 0.1108], ["C", 0.1667, 0.6667, 0.1246], ["C", 0.3333, 0.0, 0.1246], ["C", 0.1667, 0.1667, 0.1246], ["C", 0.3333, 0.5, 0.1246], ["C", 0.5, 0.8333, 0.1246], ["C", 0.5, 0.3333, 0.1246], ["C", 0.6667, 0.6667, 0.1246], ["C", 0.8333, 0.0, 0.1246], ["C", 0.6667, 0.1667, 0.1246], ["C", 0.8333, 0.5, 0.1246], ["C", 0.0, 0.8333, 0.1246], ["C", 0.0, 0.3333, 0.1246], ["Si", 0.1667, 0.6667, 0.1662], ["Si", 0.3333, 0.0, 0.1662], ["Si", 0.1667, 0.1667, 0.1662], ["Si", 0.3333, 0.5, 0.1662], ["Si", 0.5, 0.8333, 0.1662], ["Si", 0.5, 0.3333, 0.1662], ["Si", 0.6667, 0.6667, 0.1662], ["Si", 0.8333, 0.0, 0.1662], ["Si", 0.6667, 0.1667, 0.1662], ["Si", 0.8333, 0.5, 0.1662], ["Si", 0.0, 0.8333, 0.1662], ["Si", 0.0, 0.3333, 0.1662], ["C", 1.0, 0.5, 0.1799], ["C", 0.1667, 0.8333, 0.1799], ["C", 0.0, 0.0, 0.1799], ["C", 0.1667, 0.3333, 0.1799], ["C", 0.3333, 0.6667, 0.1799], ["C", 0.3333, 0.1667, 0.1799], ["C", 0.5, 0.5, 0.1799], ["C", 0.6667, 0.8333, 0.1799], ["C", 0.5, 1.0, 0.1799], ["C", 0.6667, 0.3333, 0.1799], ["C", 0.8333, 0.6667, 0.1799], ["C", 0.8333, 0.1667, 0.1799], ["Si", 1.0, 0.5, 0.2215], ["Si", 0.1667, 0.8333, 0.2215], ["Si", 0.0, 0.0, 0.2215], ["Si", 0.1667, 0.3333, 0.2215], ["Si", 0.3333, 0.6667, 0.2215], ["Si", 0.3333, 0.1667, 0.2215], ["Si", 0.5, 0.5, 0.2215], ["Si", 0.6667, 0.8333, 0.2215], ["Si", 0.5, 1.0, 0.2215], ["Si", 0.6667, 0.3333, 0.2215], ["Si", 0.8333, 0.6667, 0.2215], ["Si", 0.8333, 0.1667, 0.2215], ["C", 0.1667, 0.6667, 0.2354], ["C", 0.3333, 0.0, 0.2354], ["C", 0.1667, 0.1667, 0.2354], ["C", 0.3333, 0.5, 0.2354], ["C", 0.5, 0.8333, 0.2354], ["C", 0.5, 0.3333, 0.2354], ["C", 0.6667, 0.6667, 0.2354], ["C", 0.8333, 0.0, 0.2354], ["C", 0.6667, 0.1667, 0.2354], ["C", 0.8333, 0.5, 0.2354], ["C", 0.0, 0.8333, 0.2354], ["C", 0.0, 0.3333, 0.2354], ["H", 0.1667, 0.6667, 0.2589], ["H", 0.3333, 0.0, 0.2589], ["H", 0.1667, 0.1667, 0.2589], ["H", 0.3333, 0.5, 0.2589], ["H", 0.5, 0.8333, 0.2589], ["H", 0.5, 0.3333, 0.2589], ["H", 0.6667, 0.6667, 0.2589], ["H", 0.8333, 0.0, 0.2589], ["H", 0.6667, 0.1667, 0.2589], ["H", 0.8333, 0.5, 0.2589], ["H", 0.0, 0.8333, 0.2589], ["H", 0.0, 0.3333, 0.2589], ["O", 0.4834, 0.0126, 0.636], ["Si", 0.5738, 0.873, 0.6784], ["O", 0.7496, 0.248, 0.8945], ["O", 0.8475, 0.8688, 0.8319], ["O", 0.5916, 0.2772, 0.6867], ["O", 0.0164, 0.3126, 0.8069], ["O", 0.0717, 0.0294, 0.8726], ["O", 0.6445, 0.3634, 0.6385], ["O", 0.4118, 0.5065, 0.7287], ["O", 0.4028, 0.8296, 0.9057], ["O", 0.3633, 0.025, 0.6841], ["O", 0.4756, 0.6158, 0.9116], ["O", 0.3243, 0.6648, 0.8096], ["Si", 0.3561, 0.2011, 0.9282], ["O", 0.0961, 0.9124, 0.8107], ["Si", 0.0704, 0.8855, 0.8846], ["O", 0.7861, 0.0472, 0.8033], ["O", 0.643, 0.8547, 0.6463], ["Si", 0.1758, 0.0751, 0.7946], ["O", 0.2699, 0.5004, 0.6831], ["O", 0.2192, 0.205, 0.9138], ["Si", 0.1788, 0.5179, 0.9507], ["O", 0.0195, 0.537, 0.8513], ["O", 0.3631, 0.3055, 0.6869], ["Si", 0.2991, 0.3943, 0.7038], ["Si", 0.01, 0.5617, 0.7562], ["Si", 0.5158, 0.372, 0.6656], ["O", 0.8634, 0.6239, 0.8207], ["O", 0.6015, 0.5323, 0.6799], ["O", 0.7149, 0.5957, 0.922], ["O", 0.9064, 0.3008, 0.7006], ["Si", 0.9004, 0.5844, 0.8557], ["Si", 0.3863, 0.964, 0.8915], ["O", 0.4951, 0.1056, 0.7348], ["Sc", 0.6125, 0.2585, 0.858], ["O", 0.145, 0.6538, 0.6886], ["O", 0.0701, 0.4623, 0.7439], ["Si", 0.7044, 0.6569, 0.7632], ["O", 0.5861, 0.802, 0.8326], ["Si", 0.9464, 0.8354, 0.6625], ["O", 0.3323, 0.1778, 0.9632], ["Si", 0.3462, 0.3288, 0.8414], ["O", 0.8238, 0.1476, 0.9653], ["Si", 0.1138, 0.1855, 0.8865], ["O", 0.4567, 0.3099, 0.8612], ["O", 0.1436, 0.2862, 0.7196], ["Si", 0.7483, 0.945, 0.8318], ["Si", 0.5501, 0.5382, 0.9297], ["O", 0.8504, 0.5499, 0.6879], ["Si", 0.1128, 0.7629, 0.7073], ["O", 0.8579, 0.7775, 0.7778], ["Si", 0.6845, 0.0028, 0.9512], ["O", 0.3185, 0.6582, 0.9657], ["O", 0.0018, 0.9841, 0.9661], ["Si", 0.2645, 0.6365, 0.6703], ["O", 0.5772, 0.7828, 0.7079], ["O", 0.711, 0.0044, 0.9167], ["O", 0.9544, 0.7451, 0.8674], ["O", 0.2817, 0.2066, 0.8162], ["Sc", 0.1306, 0.4656, 0.8326], ["O", 0.0296, 0.5093, 0.9633], ["O", 0.4975, 0.0462, 0.8657], ["O", 0.1971, 0.8581, 0.6365], ["Si", 0.3471, 0.9961, 0.7519], ["Si", 0.7526, 0.4683, 0.7979], ["O", 0.2766, 0.6188, 0.6354], ["Si", 0.3013, 0.7398, 0.779], ["O", 0.0756, 0.8584, 0.6851], ["O", 0.3747, 0.9139, 0.7801], ["O", 0.8208, 0.2014, 0.6402], ["O", 0.4951, 0.3625, 0.9214], ["O", 0.4448, 0.4309, 0.6375], ["Si", 0.5239, 0.1137, 0.6991], ["O", 0.9757, 0.1993, 0.8963], ["O", 0.5056, 0.527, 0.9641], ["Si", 0.0034, 0.3055, 0.727], ["O", 0.7622, 0.4722, 0.874], ["Si", 0.4347, 0.6582, 0.8337], ["O", 0.9995, 0.6702, 0.7336], ["O", 0.2009, 0.3118, 0.8606], ["O", 0.333, 0.1453, 0.637], ["O", 0.7243, 0.6137, 0.7314], ["Si", 0.3375, 0.0032, 0.6497], ["Sc", 0.7256, 0.4164, 0.9205], ["O", 0.5391, 0.0032, 0.9637], ["O", 0.1536, 0.8447, 0.9653], ["O", 0.2696, 0.0784, 0.7668], ["O", 0.3419, 0.6347, 0.8642], ["Si", 0.3605, 0.6631, 0.9002], ["O", 0.2436, 0.8734, 0.7292], ["Si", 0.0094, 0.8455, 0.9528], ["O", 0.1751, 0.3717, 0.9636], ["O", 0.6183, 0.0355, 0.6903], ["O", 0.9075, 0.1904, 0.7535], ["O", 0.2201, 0.8879, 0.8803], ["O", 0.4019, 0.7955, 0.6745], ["Si", 0.9223, 0.8052, 0.8105], ["O", 0.2049, 0.5477, 0.9156], ["O", 0.8764, 0.7018, 0.6386], ["O", 0.6756, 0.8566, 0.9652], ["Si", 0.4845, 0.6779, 0.735], ["O", 0.8726, 0.6982, 0.9661], ["O", 0.6901, 0.3501, 0.9622], ["Si", 0.9372, 0.1663, 0.7868], ["O", 0.3965, 0.0837, 0.916], ["O", 0.0193, 0.8623, 0.9183], ["Sc", 0.8331, 0.3707, 0.6684], ["O", 0.408, 0.495, 0.8283], ["O", 0.6919, 0.3338, 0.8189], ["Si", 0.7533, 0.6184, 0.6962], ["O", 0.8178, 0.7897, 0.6862], ["O", 0.042, 0.0966, 0.7863], ["O", 0.6422, 0.5163, 0.7853], ["O", 0.3589, 0.7027, 0.7496], ["O", 0.997, 0.9804, 0.6418], ["O", 0.7687, 0.0416, 0.8606], ["O", 0.1264, 0.659, 0.782], ["Si", 0.7991, 0.1275, 0.8917], ["O", 0.9878, 0.4989, 0.639], ["O", 0.5938, 0.7179, 0.7634], ["O", 0.8574, 0.468, 0.7732]]}, "structure_after_r2scan": {"lattice_angstrom": [[9.228, 5.328, 0.0], [-9.228, 5.328, 0.0], [0.0, 0.0, 45.465]], "sites_fractional": [["Si", 0.9949, 0.4982, 0.604], ["Si", 0.1666, 0.8332, 0.6002], ["Si", 0.9928, 0.991, 0.6056], ["Si", 0.1634, 0.3325, 0.5963], ["Si", 0.3215, 0.6604, 0.6013], ["Si", 0.3354, 0.1645, 0.6011], ["Si", 0.4908, 0.4858, 0.6038], ["Si", 0.657, 0.832, 0.6089], ["Si", 0.4976, 0.9992, 0.6003], ["Si", 0.66, 0.3349, 0.6026], ["Si", 0.8368, 0.6667, 0.6033], ["Si", 0.8266, 0.168, 0.6056], ["C", 0.1596, 0.6641, 0.5878], ["C", 0.3314, 0.9989, 0.5863], ["C", 0.1622, 0.1621, 0.5914], ["C", 0.3318, 0.4981, 0.5882], ["C", 0.4954, 0.8284, 0.5901], ["C", 0.4959, 0.3294, 0.5868], ["C", 0.6617, 0.6642, 0.5935], ["C", 0.8275, 0.9968, 0.5928], ["C", 0.6637, 0.1676, 0.5888], ["C", 0.8297, 0.4985, 0.5889], ["C", 0.9991, 0.8341, 0.5882], ["C", 0.9965, 0.331, 0.5892], ["Si", 0.1647, 0.6662, 0.547], ["Si", 0.3337, 0.0002, 0.5462], ["Si", 0.1653, 0.165, 0.5473], ["Si", 0.3337, 0.5, 0.5466], ["Si", 0.5, 0.8324, 0.548], ["Si", 0.5001, 0.3325, 0.5467], ["Si", 0.6658, 0.6666, 0.5493], ["Si", 0.8312, 0.9983, 0.5493], ["Si", 0.6663, 0.1672, 0.5477], ["Si", 0.8329, 0.5, 0.5478], ["Si", 0.9994, 0.8333, 0.5473], ["Si", 0.9989, 0.333, 0.5472], ["C", 0.1667, 0.5, 0.5336], ["C", 0.3333, 0.8333, 0.5336], ["C", 0.1667, 1.0, 0.5336], ["C", 0.3333, 0.3333, 0.5336], ["C", 0.5, 0.6667, 0.5336], ["C", 0.5, 0.1667, 0.5336], ["C", 0.6667, 0.5, 0.5336], ["C", 0.8333, 0.8333, 0.5336], ["C", 0.6667, 1.0, 0.5336], ["C", 0.8333, 0.3333, 0.5336], ["C", 0.0, 0.6667, 0.5336], ["C", 0.0, 0.1667, 0.5336], ["Si", 0.1667, 0.5, 0.492], ["Si", 0.3333, 0.8333, 0.492], ["Si", 0.1667, 1.0, 0.492], ["Si", 0.3333, 0.3333, 0.492], ["Si", 0.5, 0.6667, 0.492], ["Si", 0.5, 0.1667, 0.492], ["Si", 0.6667, 0.5, 0.492], ["Si", 0.8333, 0.8333, 0.492], ["Si", 0.6667, 1.0, 0.492], ["Si", 0.8333, 0.3333, 0.492], ["Si", 0.0, 0.6667, 0.492], ["Si", 0.0, 0.1667, 0.492], ["C", 0.1667, 0.6667, 0.4781], ["C", 0.3333, 0.0, 0.4781], ["C", 0.1667, 0.1667, 0.4781], ["C", 0.3333, 0.5, 0.4781], ["C", 0.5, 0.8333, 0.4781], ["C", 0.5, 0.3333, 0.4781], ["C", 0.6667, 0.6667, 0.4781], ["C", 0.8333, 0.0, 0.4781], ["C", 0.6667, 0.1667, 0.4781], ["C", 0.8333, 0.5, 0.4781], ["C", 0.0, 0.8333, 0.4781], ["C", 0.0, 0.3333, 0.4781], ["Si", 0.1667, 0.6667, 0.4366], ["Si", 0.3333, 0.0, 0.4366], ["Si", 0.1667, 0.1667, 0.4366], ["Si", 0.3333, 0.5, 0.4366], ["Si", 0.5, 0.8333, 0.4366], ["Si", 0.5, 0.3333, 0.4366], ["Si", 0.6667, 0.6667, 0.4366], ["Si", 0.8333, 0.0, 0.4366], ["Si", 0.6667, 0.1667, 0.4366], ["Si", 0.8333, 0.5, 0.4366], ["Si", 0.0, 0.8333, 0.4366], ["Si", 0.0, 0.3333, 0.4366], ["C", 1.0, 0.5, 0.4229], ["C", 0.1667, 0.8333, 0.4229], ["C", 0.0, 0.0, 0.4229], ["C", 0.1667, 0.3333, 0.4229], ["C", 0.3333, 0.6667, 0.4229], ["C", 0.3333, 0.1667, 0.4229], ["C", 0.5, 0.5, 0.4229], ["C", 0.6667, 0.8333, 0.4229], ["C", 0.5, 1.0, 0.4229], ["C", 0.6667, 0.3333, 0.4229], ["C", 0.8333, 0.6667, 0.4229], ["C", 0.8333, 0.1667, 0.4229], ["Si", 1.0, 0.5, 0.3812], ["Si", 0.1667, 0.8333, 0.3812], ["Si", 0.0, 0.0, 0.3812], ["Si", 0.1667, 0.3333, 0.3812], ["Si", 0.3333, 0.6667, 0.3812], ["Si", 0.3333, 0.1667, 0.3812], ["Si", 0.5, 0.5, 0.3812], ["Si", 0.6667, 0.8333, 0.3812], ["Si", 0.5, 1.0, 0.3812], ["Si", 0.6667, 0.3333, 0.3812], ["Si", 0.8333, 0.6667, 0.3812], ["Si", 0.8333, 0.1667, 0.3812], ["C", 0.1667, 0.6667, 0.3674], ["C", 0.3333, 0.0, 0.3674], ["C", 0.1667, 0.1667, 0.3674], ["C", 0.3333, 0.5, 0.3674], ["C", 0.5, 0.8333, 0.3674], ["C", 0.5, 0.3333, 0.3674], ["C", 0.6667, 0.6667, 0.3674], ["C", 0.8333, 0.0, 0.3674], ["C", 0.6667, 0.1667, 0.3674], ["C", 0.8333, 0.5, 0.3674], ["C", 0.0, 0.8333, 0.3674], ["C", 0.0, 0.3333, 0.3674], ["H", 0.1667, 0.6667, 0.3438], ["H", 0.3333, 0.0, 0.3438], ["H", 0.1667, 0.1667, 0.3438], ["H", 0.3333, 0.5, 0.3438], ["H", 0.5, 0.8333, 0.3438], ["H", 0.5, 0.3333, 0.3438], ["H", 0.6667, 0.6667, 0.3438], ["H", 0.8333, 0.0, 0.3438], ["H", 0.6667, 0.1667, 0.3438], ["H", 0.8333, 0.5, 0.3438], ["H", 0.0, 0.8333, 0.3438], ["H", 0.0, 0.3333, 0.3438], ["Si", 0.0035, 0.5018, 0.9997], ["Si", 0.169, 0.8352, 0.0012], ["Si", 0.0017, 0.9994, 0.0012], ["Si", 0.1697, 0.3377, 0.9996], ["Si", 0.3351, 0.6676, 0.0012], ["Si", 0.3372, 0.1686, 0.9991], ["Si", 0.5029, 0.503, 0.9995], ["Si", 0.67, 0.834, 0.001], ["Si", 0.5075, 0.0011, 0.9994], ["Si", 0.672, 0.3356, 0.9978], ["Si", 0.8403, 0.6704, 0.0014], ["Si", 0.835, 0.166, 0.0007], ["C", 0.1684, 0.6683, 0.0143], ["C", 0.3391, 0.002, 0.0125], ["C", 0.1698, 0.1697, 0.0125], ["C", 0.3366, 0.5012, 0.0142], ["C", 0.5019, 0.8331, 0.0141], ["C", 0.5038, 0.3355, 0.0124], ["C", 0.6703, 0.6675, 0.0134], ["C", 0.8364, 0.0007, 0.0147], ["C", 0.6696, 0.1693, 0.0137], ["C", 0.8369, 0.5011, 0.013], ["C", 0.0042, 0.836, 0.0159], ["C", 0.0015, 0.3339, 0.0134], ["Si", 0.1664, 0.6668, 0.0555], ["Si", 0.3348, 0.0004, 0.0549], ["Si", 0.1672, 0.1676, 0.0549], ["Si", 0.3339, 0.4998, 0.0554], ["Si", 0.5, 0.8332, 0.0555], ["Si", 0.5008, 0.3336, 0.0546], ["Si", 0.6671, 0.6667, 0.0553], ["Si", 0.8339, 1.0, 0.0557], ["Si", 0.6668, 0.1673, 0.0551], ["Si", 0.834, 0.4997, 0.055], ["Si", 0.0005, 0.8336, 0.0563], ["Si", 0.9999, 0.3332, 0.0552], ["C", 0.1667, 0.5, 0.0691], ["C", 0.3333, 0.8333, 0.0691], ["C", 0.1667, 1.0, 0.0691], ["C", 0.3333, 0.3333, 0.0691], ["C", 0.5, 0.6667, 0.0691], ["C", 0.5, 0.1667, 0.0691], ["C", 0.6667, 0.5, 0.0691], ["C", 0.8333, 0.8333, 0.0691], ["C", 0.6667, 1.0, 0.0691], ["C", 0.8333, 0.3333, 0.0691], ["C", 0.0, 0.6667, 0.0691], ["C", 0.0, 0.1667, 0.0691], ["Si", 0.1667, 0.5, 0.1108], ["Si", 0.3333, 0.8333, 0.1108], ["Si", 0.1667, 1.0, 0.1108], ["Si", 0.3333, 0.3333, 0.1108], ["Si", 0.5, 0.6667, 0.1108], ["Si", 0.5, 0.1667, 0.1108], ["Si", 0.6667, 0.5, 0.1108], ["Si", 0.8333, 0.8333, 0.1108], ["Si", 0.6667, 1.0, 0.1108], ["Si", 0.8333, 0.3333, 0.1108], ["Si", 0.0, 0.6667, 0.1108], ["Si", 0.0, 0.1667, 0.1108], ["C", 0.1667, 0.6667, 0.1246], ["C", 0.3333, 0.0, 0.1246], ["C", 0.1667, 0.1667, 0.1246], ["C", 0.3333, 0.5, 0.1246], ["C", 0.5, 0.8333, 0.1246], ["C", 0.5, 0.3333, 0.1246], ["C", 0.6667, 0.6667, 0.1246], ["C", 0.8333, 0.0, 0.1246], ["C", 0.6667, 0.1667, 0.1246], ["C", 0.8333, 0.5, 0.1246], ["C", 0.0, 0.8333, 0.1246], ["C", 0.0, 0.3333, 0.1246], ["Si", 0.1667, 0.6667, 0.1662], ["Si", 0.3333, 0.0, 0.1662], ["Si", 0.1667, 0.1667, 0.1662], ["Si", 0.3333, 0.5, 0.1662], ["Si", 0.5, 0.8333, 0.1662], ["Si", 0.5, 0.3333, 0.1662], ["Si", 0.6667, 0.6667, 0.1662], ["Si", 0.8333, 0.0, 0.1662], ["Si", 0.6667, 0.1667, 0.1662], ["Si", 0.8333, 0.5, 0.1662], ["Si", 0.0, 0.8333, 0.1662], ["Si", 0.0, 0.3333, 0.1662], ["C", 1.0, 0.5, 0.1799], ["C", 0.1667, 0.8333, 0.1799], ["C", 0.0, 0.0, 0.1799], ["C", 0.1667, 0.3333, 0.1799], ["C", 0.3333, 0.6667, 0.1799], ["C", 0.3333, 0.1667, 0.1799], ["C", 0.5, 0.5, 0.1799], ["C", 0.6667, 0.8333, 0.1799], ["C", 0.5, 1.0, 0.1799], ["C", 0.6667, 0.3333, 0.1799], ["C", 0.8333, 0.6667, 0.1799], ["C", 0.8333, 0.1667, 0.1799], ["Si", 1.0, 0.5, 0.2215], ["Si", 0.1667, 0.8333, 0.2215], ["Si", 0.0, 0.0, 0.2215], ["Si", 0.1667, 0.3333, 0.2215], ["Si", 0.3333, 0.6667, 0.2215], ["Si", 0.3333, 0.1667, 0.2215], ["Si", 0.5, 0.5, 0.2215], ["Si", 0.6667, 0.8333, 0.2215], ["Si", 0.5, 1.0, 0.2215], ["Si", 0.6667, 0.3333, 0.2215], ["Si", 0.8333, 0.6667, 0.2215], ["Si", 0.8333, 0.1667, 0.2215], ["C", 0.1667, 0.6667, 0.2354], ["C", 0.3333, 0.0, 0.2354], ["C", 0.1667, 0.1667, 0.2354], ["C", 0.3333, 0.5, 0.2354], ["C", 0.5, 0.8333, 0.2354], ["C", 0.5, 0.3333, 0.2354], ["C", 0.6667, 0.6667, 0.2354], ["C", 0.8333, 0.0, 0.2354], ["C", 0.6667, 0.1667, 0.2354], ["C", 0.8333, 0.5, 0.2354], ["C", 0.0, 0.8333, 0.2354], ["C", 0.0, 0.3333, 0.2354], ["H", 0.1667, 0.6667, 0.2589], ["H", 0.3333, 0.0, 0.2589], ["H", 0.1667, 0.1667, 0.2589], ["H", 0.3333, 0.5, 0.2589], ["H", 0.5, 0.8333, 0.2589], ["H", 0.5, 0.3333, 0.2589], ["H", 0.6667, 0.6667, 0.2589], ["H", 0.8333, 0.0, 0.2589], ["H", 0.6667, 0.1667, 0.2589], ["H", 0.8333, 0.5, 0.2589], ["H", 0.0, 0.8333, 0.2589], ["H", 0.0, 0.3333, 0.2589], ["O", 0.4791, 0.9949, 0.6359], ["Si", 0.5759, 0.8541, 0.6788], ["O", 0.7522, 0.2355, 0.8936], ["O", 0.8449, 0.8506, 0.8315], ["O", 0.5866, 0.255, 0.6851], ["O", 0.0117, 0.2899, 0.8042], ["O", 0.0603, 0.0086, 0.8723], ["O", 0.6442, 0.3539, 0.638], ["O", 0.4026, 0.4901, 0.7246], ["O", 0.3946, 0.8111, 0.9056], ["O", 0.359, 0.0034, 0.6839], ["O", 0.4654, 0.5961, 0.9107], ["O", 0.3379, 0.6456, 0.8075], ["Si", 0.3548, 0.1837, 0.9285], ["O", 0.0914, 0.8897, 0.8095], ["Si", 0.0655, 0.8688, 0.8845], ["O", 0.7807, 0.0231, 0.8026], ["O", 0.6401, 0.8402, 0.6459], ["Si", 0.1722, 0.0563, 0.7949], ["O", 0.2482, 0.4658, 0.6788], ["O", 0.2096, 0.1722, 0.9151], ["Si", 0.1744, 0.5106, 0.9508], ["O", 0.0089, 0.5179, 0.8486], ["O", 0.3582, 0.2866, 0.6847], ["Si", 0.2886, 0.3715, 0.701], ["Si", 0.0099, 0.5358, 0.7555], ["Si", 0.5115, 0.3544, 0.6637], ["O", 0.8541, 0.6039, 0.8202], ["O", 0.6001, 0.5113, 0.6795], ["O", 0.7065, 0.5798, 0.9209], ["O", 0.8991, 0.2768, 0.6995], ["Si", 0.8922, 0.5663, 0.8554], ["Si", 0.3841, 0.948, 0.8914], ["O", 0.4921, 0.0849, 0.7343], ["Sc", 0.6129, 0.2358, 0.858], ["O", 0.1436, 0.6375, 0.6887], ["O", 0.0662, 0.4353, 0.7425], ["Si", 0.6993, 0.6311, 0.7625], ["O", 0.5843, 0.7833, 0.834], ["Si", 0.946, 0.8212, 0.662], ["O", 0.3368, 0.1673, 0.9634], ["Si", 0.343, 0.3074, 0.8428], ["O", 0.8203, 0.1417, 0.9648], ["Si", 0.1108, 0.1653, 0.8874], ["O", 0.453, 0.2778, 0.8604], ["O", 0.1367, 0.2603, 0.7175], ["Si", 0.7454, 0.9265, 0.8322], ["Si", 0.5421, 0.5223, 0.9293], ["O", 0.8528, 0.5348, 0.6878], ["Si", 0.109, 0.7444, 0.7074], ["O", 0.8497, 0.7541, 0.7775], ["Si", 0.6808, 0.9957, 0.9512], ["O", 0.3144, 0.6516, 0.9653], ["O", 0.0004, 0.9775, 0.9653], ["Si", 0.2601, 0.6169, 0.67], ["O", 0.5916, 0.7711, 0.7084], ["O", 0.7041, 0.9922, 0.9165], ["O", 0.9542, 0.7283, 0.8665], ["O", 0.2716, 0.1902, 0.8164], ["Sc", 0.1128, 0.4782, 0.8197], ["O", 0.0261, 0.5039, 0.9631], ["O", 0.4969, 0.0236, 0.8655], ["O", 0.1932, 0.8561, 0.6361], ["Si", 0.3446, 0.9783, 0.7519], ["Si", 0.7507, 0.4464, 0.798], ["O", 0.2801, 0.6231, 0.6351], ["Si", 0.3121, 0.722, 0.7778], ["O", 0.071, 0.8395, 0.6854], ["O", 0.3725, 0.8928, 0.7796], ["O", 0.8176, 0.1891, 0.6397], ["O", 0.4872, 0.3475, 0.9207], ["O", 0.446, 0.4253, 0.6369], ["Si", 0.5206, 0.0938, 0.6987], ["O", 0.9739, 0.1805, 0.8975], ["O", 0.5019, 0.5161, 0.9637], ["Si", 0.9957, 0.2771, 0.7256], ["O", 0.7547, 0.4553, 0.8735], ["Si", 0.4346, 0.6356, 0.835], ["O", 0.0006, 0.6489, 0.7345], ["O", 0.2074, 0.2911, 0.8634], ["O", 0.3466, 0.1444, 0.6371], ["O", 0.723, 0.5944, 0.7304], ["Si", 0.338, 0.9946, 0.6494], ["Sc", 0.7203, 0.4033, 0.9205], ["O", 0.5364, 0.9976, 0.9635], ["O", 0.1509, 0.8382, 0.9652], ["O", 0.2724, 0.0629, 0.7677], ["O", 0.3352, 0.6202, 0.8635], ["Si", 0.3509, 0.6448, 0.8995], ["O", 0.2376, 0.8567, 0.7295], ["Si", 0.0061, 0.8369, 0.9527], ["O", 0.1718, 0.3651, 0.9634], ["O", 0.615, 0.0161, 0.6897], ["O", 0.9005, 0.1619, 0.7519], ["O", 0.2187, 0.8789, 0.8799], ["O", 0.4028, 0.7657, 0.6782], ["Si", 0.9166, 0.7858, 0.81], ["O", 0.1959, 0.5336, 0.9155], ["O", 0.8781, 0.6894, 0.6379], ["O", 0.6725, 0.8503, 0.965], ["Si", 0.4855, 0.6591, 0.7332], ["O", 0.8677, 0.6914, 0.9658], ["O", 0.6862, 0.3431, 0.9622], ["Si", 0.9307, 0.1396, 0.7855], ["O", 0.4017, 0.0716, 0.9157], ["O", 0.0121, 0.8404, 0.918], ["Sc", 0.8299, 0.3531, 0.6674], ["O", 0.4194, 0.4777, 0.8307], ["O", 0.6915, 0.3117, 0.8187], ["Si", 0.7519, 0.5998, 0.6954], ["O", 0.8147, 0.7703, 0.6851], ["O", 0.036, 0.0706, 0.7847], ["O", 0.6393, 0.4866, 0.7832], ["O", 0.3605, 0.6884, 0.7471], ["O", 0.9934, 0.9672, 0.6418], ["O", 0.7717, 0.0292, 0.8602], ["O", 0.133, 0.6234, 0.7824], ["Si", 0.7998, 0.1134, 0.8918], ["O", 0.9863, 0.4866, 0.6387], ["O", 0.5825, 0.6842, 0.7629], ["O", 0.8652, 0.4488, 0.775]]}, "definitions": "The barrier for holes is the channel's valence edge less the insulator's, and that for electrons is the insulator's conduction edge less the channel's. By our own rule, the glass's valence edge passes over one filled level for every 20 anions, which in oxides usually puts it 0.2 to 0.7 eV under the highest, and with nitrogen can put it further. Its conduction edge passes over up to as many empty levels that are spread over fewer than ten atoms.", "run_times": ["r²SCAN and HSE06 on the channel's crystal (8 atoms): 8 s on 16 vCPUs (Intel Xeon).", "melt, quench and vibrations of the glass with PET-MAD, 6 runs (115 atoms): 929 to 3,135 s each on 4 vCPUs (AMD EPYC, Intel Xeon).", "r²SCAN relaxation of the glass in the DFT code, 6 runs (115 atoms): 183 to 496 s each on 16 vCPUs (AMD EPYC, Intel Xeon).", "levels of the glass in the DFT code, once with HSE06 and twice with dielectric-dependent PBE0, 6 runs (115 atoms): 244 to 432 s each on 16 vCPUs (AMD EPYC, Intel Xeon).", "melt and quench of the insulator on the channel with PET-MAD, 10 runs (289 atoms): 1,184 to 4,136 s each on 16 vCPUs (AMD EPYC, Intel Xeon).", "r²SCAN relaxation of the stack in the DFT code, 10 runs (385 atoms): 173 to 745 s each on 16 vCPUs (AMD EPYC, Intel Xeon)."]}